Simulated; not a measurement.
{"formula": "MoMnCo21B6", "space_group": "F-43m", "property": "Bader charges", "method": {"name": "r²SCAN, with Bader's analysis of the density", "program": "our DFT code", "known_error": "In our tests on over 100 crystals, our DFT code's and VASP's mean charges of an element differed by 0.01 e in the median, and by about 0.3 e at most, in perchlorates, where our DFT code's match a calculation with all the electrons."}, "notes": ["Sites are numbered by element in the order of the structure's list, and are given only where an element's atoms differ by 0.05 e or more.", "A Bader charge is not an oxidation state: in a salt it's usually smaller, and in an alloy it also counts how the atoms share the space.", "Our own script averages the atoms' charges, and gives any maximum of the density on a bond between two like atoms of a non-metal or metalloid to those atoms.", "Electrons between the atoms, as in an electride, count as an atom's unless the density has a maximum there.", "The remaining notes are on the crystal's structure and ground state.", "r²SCAN puts the magnetic metals Cr, Fe and Co too low in energy beside many of their compounds, so one that has been made can seem unstable, most of all where that element is among its competing phases.", "r²SCAN can give a metal moments that are too large, or that the real one lacks, and can choose the wrong order."], "structure": {"cell": {"a": 10.41}, "sites": [["Mo", "4a", 0, 0, 0], ["Mn", "4b", 0.5, 0.5, 0.5], ["Co", "4c", 0.25, 0.25, 0.25], ["Co", "16e", 0.6331, 0.6331, 0.6331], ["Co", "16e", 0.869, 0.869, 0.869], ["Co", "48h", 0.0788, 0.0788, 0.2499], ["B", "24g", 0.5262, 0.25, 0.25]], "relaxed_in": "r²SCAN", "starting_structure": "a calculated one from the Materials Project"}, "values": {"mean_charges_e": {"Mo": 0.82, "Mn": 0.71, "Co": 0.06, "B": -0.47}, "charges_of_unlike_sites_e": {"Co1": 0.28, "Co2": 0.06, "Co3": -0.04, "Co4": 0.08}, "mean_basin_volumes_Å3": {"Mo": 13.1, "Mn": 10.6, "Co": 10.2, "B": 7.4}}, "ground_state": {"method": "r²SCAN", "program": "our DFT code", "energy_above_hull_meV_per_atom": 35, "magnetic_order": "ferromagnetic"}, "run_times": {"this_property": ["Our DFT code, r²SCAN single point with Bader charges (29 atoms, 7×7×7 k-mesh, spin-polarised): 3.2 min on 16 vCPUs (Intel Xeon)."]}}